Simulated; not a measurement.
{"formula": "PdAl2", "space_group": "Fm-3m", "property": "electron–phonon coupling and superconductivity", "method": {"name": "Harmonic phonons and their coupling to the electrons by linear response in r²SCAN, without spin–orbit coupling, and then the isotropic Eliashberg equations, with an assumed μ* of 0.13, the conventional value (arXiv:cond-mat/9604124), which we take at the phonons' root mean square energy", "program": "dft", "known_error": "In our tests on 39 superconductors it gave 0.3 to 5.5 times the measured transition temperature, and typically 1.3 times, on 20 its λ was typically 1.5 times the value inferred from experiment, and a few metals that hardly superconduct, or don't, got transitions of up to 12 K."}, "notes": ["The mesh of phonons stands for a supercell 13 Å wide. The electrons' smearing of 0.4 eV, with which the phonons were calculated, can hide a weak charge-density wave. For the sums over the Fermi surface, the phonons and their coupling were interpolated onto a much denser mesh.", "Our own script gets the gap at 0 K, which is Δ and not 2Δ, from the isotropic transition by Mitrović's fit, the coherence length from that gap, and the penetration depth from λ and the plasma energy, as means over directions for a crystal without defects."], "caution": "Some of these results are doubtful; see the notes after them.", "values": {"electron_phonon_coupling_lambda": 0.42, "lambda_by_the_element_that_moves": {"Pd": 0.2, "Al": 0.22}, "three_lowest_branches_share_of_lambda_percent": 54, "most_strongly_coupled_share_of_the_zone_that_gives_half_of_lambda_percent": 42, "superconducting_temperature_K": 0.4, "superconducting_temperature_at_other_mu_star_K": {"0.10": 0.9, "0.16": 0.14}, "superconducting_temperature_anisotropic_K": 0.41, "superconducting_temperature_by_mcmillans_formula_K": 0.5, "superconducting_temperature_by_allen_and_dynes_formula_K": 0.51, "superconducting_gap_meV": 0.061, "london_penetration_depth_nm": 28, "coherence_length_nm": 2800, "sommerfeld_coefficient_with_phonon_enhancement_mJ_per_K2_per_mol_of_formula_units": 3.7, "states_of_both_spins_at_fermi_level_per_eV_per_atom": 0.37, "plasma_energy_eV": 8.5, "root_mean_square_fermi_speed_1e6_m_per_s": 1.14, "coupling_weighted_logarithmic_mean_phonon_energy_meV": 18, "coupling_weighted_root_mean_square_phonon_energy_meV": 24, "lambda_times_mean_square_phonon_energy_meV2": 240, "phonon_energy_below_which_half_of_lambda_lies_meV": 18, "highest_phonon_energy_meV": 39}, "structure": {"cell": {"a": 5.902}, "sites": [["Pd", "4a", 0, 0, 0], ["Al", "8c", 0.25, 0.25, 0.25]], "relaxed_in": "r²SCAN", "starting_structure": "a calculated one from the Materials Project"}, "ground_state": {"method": "r²SCAN", "program": "dft", "energy_above_hull_meV_per_atom": 39, "magnetic_order": "none"}, "notes_on_the_results": {"notes": ["The anisotropic transition temperature is from equations that let the gap vary over the Fermi surface, and follow the density of states away from the Fermi level. At a quarter of that temperature, the middle 90% of the states at the Fermi level have gaps of 0.055 to 0.067 meV, a spread of 20% of their mean. With a transition under 1 K, that spread is unsure, and isn't among the values.", "With an eighth of the points on the mesh for the Fermi surface, λ comes out within 1%, and the transition within 0.1 K. The full mesh's density of states is within 3% of the converged one. The phonons' own mesh wasn't refined. The phonons were calculated directly at none of the wavevectors that would double the primitive cell, so an instability there could be missed."]}, "run_times": {"this_property": ["r²SCAN single point (3 atoms, 6×6×6 k-mesh): 4 s on 4 vCPUs (Intel Xeon Platinum 8488C).", "r²SCAN relaxation, 2 runs (3 atoms, 2 steps): 3 s (9×9×9 k-mesh) and 5 s (16×16×16 k-mesh) on 4 vCPUs (AMD EPYC 9R45).", "r²SCAN DFPT electron–phonon coupling with its ground state, Boltzmann resistivity and Eliashberg equations (3 atoms, 9×9×9 k-mesh, 3×3×3 q-mesh, 24×24×24 fine k- and q-mesh): 3.6 min on 16 vCPUs (AMD EPYC).", "Together these used 58 vCPU-minutes."]}}